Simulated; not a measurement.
{"formula": "CsRb3Cd2Pb2", "space_group": "Pm", "property": "relaxed structure and formation energy", "method": {"name": "r²SCAN", "program": "our DFT code", "known_error": "On alloys and other crystals with few anions or none in our tests, it missed measured formation enthalpies by 0.05 eV per atom and volumes by 1.5% on average. Its competing phases and elements may have used any of our builds. Put on one zero, their energies agreed within 0.13 meV per atom in nine of ten, but about one magnetic run in fifty ended in another state."}, "notes": ["A learned potential took the relaxation's first steps, and DFT finished it. No distortion of lower symmetry was looked for, except any that an order of spins or orbitals brings, so the crystal may be unstable against one.", "The values with spin–orbit coupling rest on a further run, with no atom moved. All the others leave it out. In our tests on six compounds, our DFT code and VASP differed by 0.01 eV per atom on average in the coupling's effect on the formation energy.", "The hull is built from a list of measured and predicted phases of these elements, in the same method. Most of those were relaxed by a learned potential and then loosely by DFT, which in a few left the potential's cell as it was.", "Without spin–orbit coupling, which lowers free atoms of Tl, Pb, Bi and Po, the cohesive energy is too high.", "A label such as Rb1 counts that element's sites, in the structure's order.", "The formation energy is relative to bcc Cs, bcc Rb, hcp Cd and fcc Pb.", "Our list of phases has no other structure of this formula, so none was compared.", "Without spin–orbit coupling, the gap in r²SCAN of a compound of Pb, Bi or Po can be far wider than the real one, as it is in PbTe and Bi₂Te₃."], "caution": "Some of these results are doubtful; see the notes after them.", "values": {"formation_energy_eV_per_atom": -0.266, "energy_above_hull_meV_per_atom": 2, "cohesive_energy_eV_per_atom": 1.6, "band_gap_eV": 0.34, "gap_is_direct": false, "least_direct_gap_eV": 0.44, "density_g_per_cm3": 4.81, "volume_Å3_per_atom": 44.39, "magnetic_order": "none", "formation_energy_with_spin_orbit_eV_per_atom": -0.281, "band_gap_with_spin_orbit_eV": 0.3, "least_direct_gap_with_spin_orbit_eV": 0.5, "dimensions_of_bonding": 3, "is_polar": true, "nearest_neighbours_Å": {"Cd–Pb": 2.85, "Rb–Pb": 3.9, "Cs–Rb": 3.97, "Rb–Rb": 3.99}, "neighbours": {"Cs": "7 Rb at 3.97 to 4.89 Å, 4 Pb (1 at 3.99, 1 at 4.08 and 2 at 4.11 Å) and 4 Cd (2 at 4.09 and 2 at 4.30 Å)", "Rb1": "4 Pb (1 at 3.90, 1 at 3.95 and 2 at 4.01 Å), 3 Cs (1 at 3.97, 1 at 4.71 and 1 at 4.89 Å), 4 Cd (2 at 4.08 and 2 at 4.55 Å) and 4 Rb (2 at 4.31 and 2 at 4.32 Å)", "Rb2": "5 Rb at 3.99 to 4.90 Å, 4 Pb (1 at 4.01, 1 at 4.04 and 2 at 4.14 Å), 4 Cd (2 at 4.04 and 2 at 4.35 Å) and 2 Cs at 4.30 Å", "Rb3": "4 Pb (1 at 3.94, 1 at 3.96 and 2 at 3.98 Å), 5 Rb at 3.99 to 4.90 Å, 4 Cd (2 at 4.08 and 2 at 4.51 Å) and 2 Cs at 4.33 Å", "Cd": "2 Pb at 2.85 Å (178° apart), 2 Cd at 3.43 and 3.44 Å, 6 Rb at 4.04 to 4.55 Å and 2 Cs at 4.09 and 4.30 Å", "Pb1 and Pb2": "2 Cd at 2.85 Å (74° apart), 6 Rb at 3.90 to 4.14 Å and 2 Cs at 3.99 to 4.11 Å"}, "lowest_mixture_of_other_formulas": [{"formula": "Rb2CdPb", "space_group": "Cmcm", "share_of_atoms": 0.75, "formation_energy_eV_per_atom": -0.262, "structure_is_by_analogy": true}, {"formula": "Cs2CdPb", "space_group": "Cmcm", "share_of_atoms": 0.25, "formation_energy_eV_per_atom": -0.286, "structure_is_by_analogy": true}], "energy_above_that_mixture_meV_per_atom": 2}, "structure": {"cell": {"a": 7.209, "b": 6.87, "c": 7.459, "beta": 105.98}, "sites": [["Cs", "1a", 0, 0, 0], ["Rb", "1a", 0.3428, 0, 0.6641], ["Rb", "1b", 0.0606, 0.5, 0.3582], ["Rb", "1b", 0.7134, 0.5, 0.6928], ["Cd", "2c", 0.5341, 0.2499, 0.1785], ["Pb", "1a", 0.7776, 0, 0.4476], ["Pb", "1b", 0.2792, 0.5, 0.9189]], "relaxed_in": "r²SCAN", "before_relaxation": {"source": "a calculated one from the Open Quantum Materials Database", "space_group": "Pm", "cell": {"a": 7.269, "b": 6.921, "c": 7.351, "beta": 105.4}, "sites": [["Cs", "1a", 0, 0, 0], ["Rb", "1a", 0.3475, 0, 0.6566], ["Rb", "1b", 0.0499, 0.5, 0.3596], ["Rb", "1b", 0.7014, 0.5, 0.7032], ["Cd", "2c", 0.5272, 0.2501, 0.1797], ["Pb", "1a", 0.7824, 0, 0.4494], ["Pb", "1b", 0.2636, 0.5, 0.9175]]}}, "notes_on_the_results": {"notes": ["With a gap as narrow as this crystal's, r²SCAN can put the wrong valley lowest, as it does in Ge.", "No moments survive from a start with parallel spins.", "The band gap is indirect, from the zone-boundary point k = (0.5, 0, −0.5) to Γ. The least direct gap lies at Γ. Here k is in the reciprocal axes of the conventional cell.", "Spin–orbit coupling changes the gap by at most a third, and on average narrows the direct gaps by under a third of the least one, so the bands are taken not to be inverted by it."]}, "run_times": {"relaxation_and_ground_state": ["The learned potential PET-MAD, first guess at the structure, which DFT may not use (8 atoms): 16 s on 4 vCPUs (AMD EPYC).", "Our DFT code, r²SCAN single point, 5 runs (8 atoms): from 17 s (36 k-points, light settings) to 75 s (128 k-points) on 4 vCPUs (Intel Xeon), summing to 2.9 min.", "Our DFT code, r²SCAN relaxation, 2 runs (8 atoms): 11 s (60 k-points, 6 steps) and 20 s (120 k-points, 5 steps) on 16 vCPUs (AMD EPYC).", "Our DFT code, r²SCAN single point with band energies (8 atoms, 72 k-points, bands at 127 k-points): 14 s on 16 vCPUs (AMD EPYC).", "Our DFT code, r²SCAN single point with band energies, 2 runs (8 atoms, 72 k-points): 37 s (bands at 25 k-points) and 55 s (bands at 15 k-points) on 4 vCPUs (Intel Xeon).", "Our DFT code, r²SCAN+SOC single point with band energies, 2 runs (8 atoms, 36 k-points): 12 s (bands at 14 k-points) and 23 s (with a search for the band edges over many further k-points) on 16 vCPUs.", "Together these used 40 vCPU-minutes."]}}